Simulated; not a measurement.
{"formula": "CoFeRhS4", "space_group": "P4_122", "property": "relaxed structure and formation energy", "method": {"name": "r²SCAN", "program": "dft", "known_error": "On magnetic metals in our tests, it missed measured formation enthalpies by 0.08 eV per atom and volumes by 2% on average. Its competing phases and elements may have used any of our builds. Put on one zero, their energies agreed within 0.13 meV per atom in nine of ten, but about one magnetic run in fifty ended in another state."}, "notes": ["A learned potential took the relaxation's first steps, and DFT finished it. No distortion of lower symmetry was looked for, except any that an order of spins or orbitals brings, so the crystal may be unstable against one.", "The hull is built from a list of measured and predicted phases of these elements, in the same method. Most of those were relaxed by a learned potential and then loosely by DFT, which in a few left the potential's cell as it was.", "In our tests the cohesive energies of 22 transition metals missed by 0.4 eV per atom on average, and a compound carries its elements' errors in proportion.", "A label such as S1 counts that element's sites, in the structure's order.", "Our list of phases has no other structure of this formula, so none was compared.", "r²SCAN can give a metal moments that are too large, or that the real one lacks, and can choose the wrong order."], "caution": "Some of these results are doubtful; see the notes after them.", "structure": {"cell": {"a": 6.972, "c": 9.785}, "sites": [["Co", "4c", 0.2575, 0.2575, 0.375], ["Fe", "4a", 0, 0.242, 0], ["Rh", "4b", 0.5, 0.2454, 0], ["S", "8d", 0.0065, 0.2539, 0.7525], ["S", "8d", 0.2537, 0.4798, -0.0076]], "relaxed_in": "r²SCAN", "before_relaxation": {"source": "a calculated one from the Open Quantum Materials Database", "space_group": "P4_122", "cell": {"a": 6.721, "c": 9.468}, "sites": [["Co", "4c", 0.2539, 0.2539, 0.375], ["Fe", "4a", 0, 0.2366, 0], ["Rh", "4b", 0.5, 0.2405, 0], ["S", "8d", 0.0008, 0.2418, 0.7563], ["S", "8d", 0.2411, 0.4829, 0]]}}, "values": {"formation_energy_eV_per_atom": -0.551, "energy_above_hull_meV_per_atom": 30, "cohesive_energy_eV_per_atom": 4.36, "band_gap_eV": 0.0, "states_at_fermi_level_per_eV_per_atom": 0.11, "unenhanced_sommerfeld_coefficient_mJ_per_K2_per_mol_of_atoms": 0.26, "density_g_per_cm3": 4.83, "volume_Å3_per_atom": 16.99, "magnetic_order": "ferrimagnetic", "kind_of_order_is_decided_in_this_method": true, "net_moment_μB_per_formula_unit": 2.0, "dimensions_of_bonding": 3, "is_polar": false, "nearest_neighbours_Å": {"Co–S": 2.22, "Rh–S": 2.37, "Fe–S": 2.41}, "neighbours": {"Co": "4 S (2 at 2.22 and 2 at 2.24 Å) [CoS₄ tetrahedron]", "Fe": "6 S (2 at 2.41, 2 at 2.42 and 2 at 2.43 Å) [FeS₆ octahedron, angles 86 to 94°]", "Rh": "6 S (2 at 2.37, 2 at 2.38 and 2 at 2.39 Å) [RhS₆ octahedron, angles 85 to 94°]", "S1": "1 Co at 2.22 Å, 1 Rh at 2.39 Å and 2 Fe at 2.41 and 2.42 Å", "S2": "1 Co at 2.24 Å, 2 Rh at 2.37 and 2.38 Å and 1 Fe at 2.43 Å"}, "shortest_distances_of_other_pairs_Å": {"Fe–Fe": 3.42, "Fe–Rh": 3.49, "Rh–Rh": 3.51}, "lowest_mixture_of_other_formulas": [{"formula": "CoRh2S4", "space_group": "Fd-3m", "share_of_atoms": 0.5, "formation_energy_eV_per_atom": -0.61, "structure_is_from": "the Materials Project"}, {"formula": "Fe4S5", "space_group": "P4/n", "share_of_atoms": 0.286, "formation_energy_eV_per_atom": -0.563, "structure_is_from": "Alexandria"}, {"formula": "Co3S4", "space_group": "Fd-3m", "share_of_atoms": 0.167, "formation_energy_eV_per_atom": -0.541, "structure_is_from": "the Materials Project"}, {"formula": "FeS2", "space_group": "Pnnm", "share_of_atoms": 0.048, "formation_energy_eV_per_atom": -0.518, "structure_is_from": "the Materials Project"}], "energy_above_that_mixture_meV_per_atom": 30}, "notes_on_the_results": {"notes": ["The states at the Fermi level are averaged over about 0.1 eV. Its bands overlap so little that this average may be what gives it most of them, so they and the Sommerfeld coefficient are only rough.", "Through its 4 S, Co shares corners with 6 Fe and 6 Rh. Through its 6 S, Fe shares edges with 2 Fe and 4 Rh, and corners with 6 Co. Through its 6 S, Rh shares edges with 4 Fe and 2 Rh, and corners with 6 Co.", "The formation energy is relative to ferromagnetic fcc Co (lower in r²SCAN than its usual form), ferromagnetic bcc Fe, fcc Rh and orthorhombic S₈.", "The FeS₂ in the mixture lies 11 meV per atom below its usual form, which is in space group Pa-3 (COD 7700358).", "It has no gap, as the valence and conduction bands overlap, by at least 0.03 eV.", "Its bands, in r²SCAN, touch or overlap only slightly, and that functional can close a real gap."]}, "run_times": {"relaxation_and_ground_state": ["The learned potential PET-OMat, first guess at the structure, which DFT may not use (28 atoms): 9 s on 4 vCPUs (AMD EPYC).", "r²SCAN single point, 6 runs (28 atoms): from 25 s (36 k-points, light settings) to 74 s (36 k-points, spin-polarised) on 4 vCPUs (Intel Xeon), summing to 5.6 min.", "r²SCAN single point, 47 runs (spin-polarised): from 23 s (28 atoms, 64 k-points, light settings) to 2.7 min (56 atoms, 54 k-points) on 16 vCPUs (Intel Xeon), summing to 45 min.", "r²SCAN relaxation, 12 runs (spin-polarised): from 50 s (28 atoms, 96 k-points, 3 steps) to 8.6 min (28 atoms, 96 k-points, 12 steps) on 16 vCPUs (Intel Xeon), summing to 42 min.", "r²SCAN single point with band energies, 4 runs (28 atoms, 245 k-points, spin-polarised): from 94 s (bands at 10 k-points) to 3.1 min (bands at 78 k-points) on 16 vCPUs (Intel Xeon), summing to 8.2 min.", "Together these used 26 vCPU-hours."]}}